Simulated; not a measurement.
{"formula": "Bi4Te5S", "space_group": "Cm", "property": "band gap", "method": {"name": "HSE06, without phonons or spin–orbit coupling, but for the values that name the coupling", "program": "dft", "known_error": "In our tests on 56 compounds of Tl, Pb or Bi, HSE06 without spin–orbit coupling missed the measured gap by 0.5 eV on average, and was usually too wide."}, "notes": ["The change that spin–orbit coupling makes to the gap is from HSE06 made self-consistent with it.", "In our tests on 16 gaps under 4 eV, HSE06 with the coupling was 0.2 eV narrower than measured on average, and it can be 1 eV narrower in an ionic crystal."], "caution": "Some of these results are doubtful; see the notes after them.", "values": {"band_gap_eV": 0.85, "gap_type": "direct", "valence_top_at": "Γ", "conduction_bottom_at": "Γ", "least_direct_gap_eV": 0.85, "band_gap_with_spin_orbit_eV": 0.0}, "structure": {"cell": {"a": 20.866, "b": 4.335, "c": 7.49, "beta": 97.09}, "sites": [["Bi", "2a", 0, 0, 0], ["Bi", "2a", 0.2017, 0, 0.4103], ["Bi", "2a", 0.4974, 0, 0.5204], ["Bi", "2a", 0.6968, 0, 0.9108], ["Te", "2a", 0.0997, 0, 0.7068], ["Te", "2a", 0.2827, 0, 0.0997], ["Te", "2a", 0.5962, 0, 0.21], ["Te", "2a", 0.7838, 0, 0.6107], ["Te", "2a", 0.9161, 0, 0.3146], ["S", "2a", 0.4359, 0, 0.8204]], "relaxed_in": "r²SCAN+rVV10", "starting_structure": "a calculated one, made by putting other elements into a structure from the Materials Project or the Crystallography Open Database and relaxing it with the learned potential PET-OMat"}, "ground_state": {"method": "r²SCAN+rVV10", "program": "dft", "energy_above_hull_meV_per_atom": 28, "band_gap_eV": 0.67, "band_gap_with_spin_orbit_eV": 0.0, "magnetic_order": "none"}, "notes_on_the_results": {"notes": ["With the coupling, any gap is under 0.05 eV."]}, "run_times": {"this_property": ["HSE06 single point with band energies, 3 runs (10 atoms, bands at 4 k-points): from 25 s (15 k-points) to 55 s (48 k-points) on 16 vCPUs (AMD EPYC), summing to 2.1 min.", "HSE06+SOC single point with band energies, 4 runs (10 atoms, 36 k-points): from 4.1 min (bands at 2 k-points) to 8.2 min (bands at 10 k-points) on 32 vCPUs (AMD EPYC), summing to 28 min.", "Together these used 15 vCPU-hours."]}}